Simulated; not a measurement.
{"formula": "Bi2CoAlO6", "space_group": "R3", "property": "effective masses", "method": {"name": "r²SCAN+U without spin–orbit coupling or phonons, as the bare bands' conductivity masses, averaged over each edge's carriers at 300 K", "program": "The DFT code and BoltzTraP2 26.3.1", "known_error": "We have no test on the edges of a gap that may lie between d levels, whose masses depend strongly on the functional and the U."}, "notes": ["A carrier's mass is the harmonic mean over directions.", "The distance to the next band is the least at one k-point, among the states within 0.1 eV of the edge.", "Spin–orbit coupling on its heavy atoms can change the masses markedly.", "Coordinates of k are in the reciprocal axes of the conventional cell.", "The remaining notes are on the crystal's structure and ground state.", "In a compound of low-spin Fe, Co or Ni without moments, the gap in r²SCAN+U can be too wide as well as too narrow."], "values": {"electron_mass_mₑ": 1.1, "electron_masses_by_direction_mₑ": {"in the ab plane": 1.1, "along c": 1.1}, "electron_density_of_states_mass_mₑ": 2.1, "effective_density_of_conduction_states_at_300_K_per_cm3": 7.8e+19, "conduction_bottom_at": "zone-boundary point k = (0, 0.5, 1)", "distance_to_the_next_conduction_band_eV": 0.75, "hole_mass_mₑ": 1.8, "hole_masses_by_direction_mₑ": {"in the ab plane": 3.3, "along c": 0.98}, "hole_density_of_states_mass_mₑ": 2.5, "effective_density_of_valence_states_at_300_K_per_cm3": 9.9e+19, "valence_top_at": "zone-boundary point k = (0, 0, 1.5)", "distance_to_the_next_valence_band_eV": 0.2}, "structure": {"cell": {"a": 5.378, "c": 13.248}, "sites": [["Bi", "3a", 0, 0, 0], ["Bi", "3a", 0, 0, 0.4981], ["Al", "3a", 0, 0, 0.2277], ["Co", "3a", 0, 0, 0.723], ["O", "9b", 0.1233, 0.3438, 0.2986], ["O", "9b", 0.1236, 0.7761, 0.7988]], "relaxed_in": "r²SCAN+U (U = 2.3 eV on Co)", "starting_structure": "a guess, made by putting other elements into a known structure and scaling its cell"}, "ground_state": {"method": "r²SCAN+U", "program": "dft", "energy_above_hull_meV_per_atom": 89, "magnetic_order": "none"}, "run_times": {"this_property": ["r²SCAN+U single point with band energies (10 atoms, 7×7×7 k-mesh, bands at 90 k-points): 24 s on 4 vCPUs (AMD EPYC).", "r²SCAN+U single point with band energies, 4 runs (10 atoms, 7×7×7 k-mesh): from 11 s (bands at 320 k-points) to 17 s (bands at 304 k-points) on 16 vCPUs (AMD EPYC), summing to 57 s.", "BoltzTraP2, band interpolation and Boltzmann transport (10 atoms, 3 bands, 620 irreducible k-points): 7 s on 4 vCPUs (AMD EPYC).", "Together these used 17 vCPU-minutes."]}}